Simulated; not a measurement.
{"formula": "CaNiP2O7", "space_group": "P-1", "property": "band gap and magnetic moments under pressure", "method": {"name": "r²SCAN+U (U = 2.4 eV on Ni), from cells of slightly less and more volume with the shape and atoms relaxed, at 0 K", "program": "dft", "known_error": "In our tests of r²SCAN on nine mostly stiff crystals without moments, the gap's dE/d ln V was on average 1.0 eV from the measured one and its dE/dP 7 meV per GPa, though a soft crystal's error per GPa can be many times that, and those tests say nothing of a magnet's slopes."}, "notes": ["The remaining notes are on the crystal's structure and ground state.", "In our tests on oxides of divalent Mn or Ni, the gap in r²SCAN with a U was mostly too narrow, by up to 1.8 eV.", "r²SCAN+U can choose the wrong magnetic order, or give one to a crystal that really has none."], "caution": "Some of these results are doubtful; see the notes after them.", "structure": {"cell": {"a": 6.4, "b": 6.512, "c": 6.576, "alpha": 66.28, "beta": 87.6, "gamma": 82.68}, "sites": [["Ca", "2i", 0.1358, 0.2341, 0.3149], ["Ni", "2i", 0.3532, 0.4003, 0.7215], ["P", "2i", 0.1412, 0.7316, 0.2483], ["P", "2i", 0.3738, 0.8605, 0.8286], ["O", "2i", 0.0303, 0.3923, 0.7901], ["O", "2i", 0.0644, 0.8833, 0.3636], ["O", "2i", 0.2228, 0.8953, 0.0176], ["O", "2i", 0.2715, 0.7056, 0.7535], ["O", "2i", 0.3277, 0.5511, 0.3658], ["O", "2i", 0.3776, 0.1012, 0.656], ["O", "2i", 0.4113, 0.246, 0.0609]], "relaxed_in": "r²SCAN+U (U = 2.4 eV on Ni)", "starting_structure": "a measured one from the Crystallography Open Database"}, "values": {"gap_slope_with_pressure_meV_per_GPa": null, "gap_slope_with_log_volume_eV": null, "least_direct_gap_slope_with_log_volume_eV": null, "log_moment_slope_with_log_volume": -0.02, "hydrostatic_bulk_modulus_GPa": 81.3}, "ground_state": {"method": "r²SCAN+U", "program": "dft", "energy_above_hull_meV_per_atom": 5, "band_gap_eV": 4.37, "magnetic_order": "antiferromagnetic"}, "notes_on_the_results": {"notes": ["With 2% less and more volume (steps of 0.02 in ln V), and the shape and atoms relaxed, in the same magnetic order, the pressure changes by +1.69 and −1.56 GPa, which is a bulk modulus of 81.3 GPa. Each 1% of volume changes a by 0.17%, b by 0.19% and c by 0.68%, and the angles too.", "The r²SCAN+U gap changes by +29 meV when squeezed and by −48 meV when stretched. Those make no single slope. The squeezed side alone gives a dE/d ln V of −1.43 eV and the stretched side −2.40, and neither counts as a result.", "The least direct gap changes by +30 meV when squeezed and by −47 meV when stretched. Those make no single slope. The squeezed side alone gives a dE/d ln V of −1.52 eV and the stretched side −2.33, and neither counts as a result.", "The integral of the spin density's size, which is 0.18 μB per atom, changes by +0.03% when squeezed and by −0.04% when stretched, so d ln m/d ln V is −0.02."]}, "run_times": {"this_property": ["r²SCAN+U relaxation in a fixed cell, 11 runs (44 atoms, 96 k-points, spin-polarised): from 1.7 min (4 steps) to 3.5 min (6 steps) on 16 vCPUs (AMD EPYC), summing to 27 min.", "r²SCAN+U single point with band energies, 3 runs (44 atoms, 96 k-points, spin-polarised): from 62 s (bands at 45 k-points) to 75 s (bands at 44 k-points) on 16 vCPUs (AMD EPYC), summing to 3.5 min.", "Together these used 8.1 vCPU-hours."]}}